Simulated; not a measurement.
{"formula": "TaS3", "space_group": "C2/m", "property": "electric field gradients and quadrupole couplings", "method": {"name": "r²SCAN+rVV10", "program": "dft", "known_error": "In our tests on 74 crystals, 83 quadrupole couplings of various elements lay typically 10% from the measured ones, and within 25% four times in five, though small ones can be far off."}, "notes": ["The gradients are for atoms at rest. Vzz is the tensor's principal value of largest size. A coupling is the size of eQVzz/h, for the isotope's tabulated quadrupole moment Q (Stone, IAEA, INDC(NDS)-0833, 2021). A site's number counts its element's sites in the structure's order.", "Spin–orbit coupling is left out, which can move the gradients at and beside Ta. In our tests it moved some heavy elements' by next to nothing, and Bi's in Bi₂Se₃ by over half."], "caution": "Some of these results are doubtful; see the notes after them.", "structure": {"cell": {"a": 20.053, "b": 3.348, "c": 15.174, "beta": 112.28}, "sites": [["Ta", "4i", 0.151, 0, 0.4506], ["Ta", "4i", 0.1511, 0, 0.9511], ["Ta", "4i", 0.3275, 0, 0.7882], ["S", "4i", 0.1033, 0, 0.269], ["S", "4i", 0.103, 0, 0.085], ["S", "4i", 0.2741, 0, 0.592], ["S", "4i", 0.269, 0, 0.26], ["S", "4i", 0.2738, 0, 0.9315], ["S", "4i", 0.3805, 0, 0.1831], ["S", "4i", 0.3794, 0, 0.4461], ["S", "4i", 0.4493, 0, 0.109], ["S", "4i", 0.45, 0, 0.589]], "relaxed_in": "r²SCAN+rVV10", "starting_structure": "a measured one from the Crystallography Open Database"}, "values": {"sites": {"Ta1": {"Vzz_1e21_V_per_m2": -7.03, "asymmetry": 0.31, "isotope": "181Ta", "quadrupole_coupling_size_MHz": 539, "highest_NQR_line_MHz": 114}, "Ta2": {"Vzz_1e21_V_per_m2": -6.8, "asymmetry": 0.29, "isotope": "181Ta", "quadrupole_coupling_size_MHz": 521, "highest_NQR_line_MHz": 111}, "Ta3": {"Vzz_1e21_V_per_m2": -16.1, "asymmetry": 0.95, "isotope": "181Ta", "quadrupole_coupling_size_MHz": 1235, "highest_NQR_line_MHz": 239}, "S1": {"Vzz_1e21_V_per_m2": -4.63, "asymmetry": 0.84, "Vzz_axis": "at 73° to its shortest bond (to Ta)", "isotope": "33S", "quadrupole_coupling_size_MHz": 7.77, "highest_NQR_line_MHz": 4.31}, "S2": {"Vzz_1e21_V_per_m2": -4.63, "asymmetry": 0.85, "Vzz_axis": "along a", "isotope": "33S", "quadrupole_coupling_size_MHz": 7.76, "highest_NQR_line_MHz": 4.33}, "S3": {"Vzz_1e21_V_per_m2": -2.37, "asymmetry": 0.7, "Vzz_axis": "along b", "isotope": "33S", "quadrupole_coupling_size_MHz": 3.97, "highest_NQR_line_MHz": 2.14}, "S4": {"Vzz_1e21_V_per_m2": -4.56, "asymmetry": 0.1, "Vzz_axis": "along c", "isotope": "33S", "quadrupole_coupling_size_MHz": 7.65, "highest_NQR_line_MHz": 3.83}, "S5": {"Vzz_1e21_V_per_m2": -2.34, "asymmetry": 0.61, "Vzz_axis": "along b", "isotope": "33S", "quadrupole_coupling_size_MHz": 3.93, "highest_NQR_line_MHz": 2.08}, "S6": {"Vzz_1e21_V_per_m2": 20.6, "asymmetry": 0.06, "Vzz_axis": "towards a neighbouring S", "isotope": "33S", "quadrupole_coupling_size_MHz": 34.5, "highest_NQR_line_MHz": 17.3}, "S7": {"Vzz_1e21_V_per_m2": 21.3, "asymmetry": 0.07, "Vzz_axis": "towards a neighbouring S", "isotope": "33S", "quadrupole_coupling_size_MHz": 35.7, "highest_NQR_line_MHz": 17.9}, "S8": {"Vzz_1e21_V_per_m2": 16.1, "asymmetry": 0.13, "Vzz_axis": "towards a neighbouring S", "isotope": "33S", "quadrupole_coupling_size_MHz": 27.0, "highest_NQR_line_MHz": 13.5}, "S9": {"Vzz_1e21_V_per_m2": 15.6, "asymmetry": 0.11, "Vzz_axis": "towards a neighbouring S", "isotope": "33S", "quadrupole_coupling_size_MHz": 26.2, "highest_NQR_line_MHz": 13.1}}}, "ground_state": {"method": "r²SCAN+rVV10", "program": "dft", "energy_above_hull_meV_per_atom": 0, "magnetic_order": "none"}, "notes_on_the_results": {"notes": ["By Löwdin's projections, S6's p orbital along the axis of Vzz holds 1.06 electrons, and the two across it 1.56 each on average; S7's p orbital along the axis of Vzz holds 1.05 electrons, and the two across it 1.56 each on average; S8's p orbital along the axis of Vzz holds 1.13 electrons, and the two across it 1.53 each on average. These counts move charge from anions to cations, so they compare only between sites with like neighbours, and to about 0.03 electron. They can explain a change of tens of percent in a gradient, but no smaller one.", "At Ta1, Ta2 and Ta3, a coarser mesh of k-points may change the gradient by up to a quarter, or by 0.04 × 10²¹ V/m² where it is small.", "Where the asymmetry is near 1, Vzz's sign and axis say little."]}, "run_times": {"this_property": ["r²SCAN+rVV10 single point with electric field gradients, 2 runs (24 atoms): 36 s (480 k-points) and 51 s (225 k-points) on 16 vCPUs (AMD EPYC).", "r²SCAN+rVV10 single point (24 atoms, 225 k-points): 31 s on 16 vCPUs (AMD EPYC).", "Together these used 31 vCPU-minutes."]}}